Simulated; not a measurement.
{"formula": "La2Ru2B2C", "space_group": "C2/m", "property": "Bader charges", "method": {"name": "r²SCAN, with Bader's analysis of the density", "program": "our DFT code", "known_error": "In our tests on over 100 crystals, our DFT code's and VASP's mean charges of an element differed by 0.01 e in the median, and by about 0.3 e at most, in perchlorates, where our DFT code's match a calculation with all the electrons."}, "notes": ["A Bader charge is not an oxidation state: in a salt it's usually smaller, and in an alloy it also counts how the atoms share the space.", "Our own script averages the atoms' charges, and gives any maximum of the density on a bond between two like atoms of a non-metal or metalloid to those atoms.", "Electrons between the atoms, as in an electride, count as an atom's unless the density has a maximum there."], "structure": {"cell": {"a": 11.025, "b": 3.804, "c": 6.933, "beta": 125.55}, "sites": [["La", "4i", 0.4367, 0, 0.6786], ["Ru", "4i", 0.1986, 0, 0.0888], ["B", "4i", 0.2058, 0, 0.7828], ["C", "2a", 0, 0, 0]], "relaxed_in": "r²SCAN", "starting_structure": "a calculated one from the Alexandria database"}, "values": {"mean_charges_e": {"La": 1.54, "Ru": -0.29, "B": -0.64, "C": -1.22}, "mean_basin_volumes_Å3": {"La": 21.7, "Ru": 17.6, "B": 13.9, "C": 11.9}}, "ground_state": {"method": "r²SCAN", "program": "our DFT code", "energy_above_hull_meV_per_atom": 52, "magnetic_order": "none"}, "run_times": {"this_property": ["Our DFT code, r²SCAN single point with Bader charges (7 atoms, 756 k-points): 12 s on 16 vCPUs (AMD EPYC)."]}}